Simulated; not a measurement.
{"material": "amorphous Al₄₅Si₃₉Hf₁₆ oxynitride with 43% N", "family": "amorphous high-κ oxides", "design": {"base": "Al", "second": "Hf", "second_percent": 16, "third": "Si", "third_percent": 39, "fourth": null, "fourth_percent": 0, "nitrogen": 43}, "nominal_atomic_percent": {"Al": 18.29, "Hf": 6.5, "N": 25.53, "O": 33.84, "Si": 15.85}, "method": "The learned potential PET-MAD-S 1.6 cooled 6 melts of about 100 atoms (starting temperature 3600 to 4300 K) at 79 to 94 K/ps, with its pressure corrected to DFT's, to 45% of their starting temperature, and then to 300 K in a few ps. r²SCAN+rVV10 then relaxed each glass's atoms and volume at 0 K. Springs kept the hot anions from pairing. So fast a quench leaves more disorder than a real glass has, and the composition may really crystallise or unmix. VASP then calculated the cells in r²SCAN+rVV10 at one k-point, without spin. A cell counts as relaxed if no force is over 0.15 eV/Å. A learned potential proposes how the ions follow a strain or a field, and directions in which it slides are pinned. That can leave one cell's modulus a fifth too high. The moduli are Voigt's averages, an upper bound. Neighbours are counted within 1.32 times the cation's usual distance to its three nearest anions, and their means are over the cations. The mean bond length averages each kind of bond's median. The formation energy is from the elements' crystals and molecules, whose runs had their own cutoff and k-meshes, with no correction. The electrons' responses are plain r²SCAN's. The spectrum is of independent electrons on a finer mesh, with the empty bands raised by HSE06's shift. Tauc's line is fitted where α is 30,000 to 200,000 per cm, and no gap is given where it ends well below the cells' lowest transitions. The index is at 633 nm, from ε∞ in a finite field, with that spectrum's dispersion.", "check_against_measurements": {"summary": "Against measurements on dense films and bulk glasses of oxides and oxynitrides, this method's mean error, and its root-mean-square error in a change, were: density 1% low and 5% (45 cases); Young's modulus 18% low and 21% (29 cases); index 1% high and 3% (34 cases); dielectric constant κ 3% low and 37% (76 cases); Tauc gap 13% low and 23% (31 cases, and 1 with no value). Over amorphous materials of all sorts, they were 1% high and 2% for 50 bond lengths, and 1% high and 13% for 53 coordination numbers. No formation energy or thermal conductivity was compared.", "properties": {"density": {"bar": "met", "least_change_taken_as_resolved": "12%"}, "Young's modulus": {"bar": "missed, with an error in a change of 21% (23% among films), against a bar of 11% and 64% for predicting no change", "least_change_taken_as_resolved": "26%"}, "refractive index": {"bar": "missed, with an error in a change of 4.1% among films, against a bar of 3.5% and 19% for predicting no change", "least_change_taken_as_resolved": "7%"}, "dielectric constant κ": {"bar": "missed, with an error in a change of 37% (45% among films), against a bar of 15% and 90% for predicting no change", "least_change_taken_as_resolved": "57%"}, "Tauc gap": {"bar": "missed, with an error in a change of 23%, against a bar of 9% and 39% for predicting no change", "least_change_taken_as_resolved": "26%"}, "mean bond length": {"bar": "missed, with an error in a change of 2.7% among films, against a bar of 2% and 22% for predicting no change", "least_change_taken_as_resolved": "4%"}, "mean coordination number": {"bar": "missed, with an error in a change of 13% (15% among films), against a bar of 10% and 69% for predicting no change", "least_change_taken_as_resolved": "17%"}}}, "density_g_per_cm3": {"mean": 4.361, "standard_error": 0.056, "cells": 6}, "youngs_modulus_gpa": {"mean": 178.307, "standard_error": 5.211, "cells": 6}, "refractive_index": {"mean": 1.931, "standard_error": 0.006, "cells": 4}, "static_dielectric_constant": {"mean": 10.635, "standard_error": 0.413, "cells": 4}, "tauc_gap_ev": {"mean": 4.427, "standard_error": 0.047, "cells": 4}, "mean_coordination": {"mean": 4.506, "standard_error": 0.023, "cells": 6}, "mean_bond_length_angstrom": {"mean": 1.859, "standard_error": 0.004, "cells": 6}, "formation_energy_ev_per_atom": {"mean": -2.322, "standard_error": 0.015, "cells": 6}, "reuss_lower_bound_on_youngs_modulus_gpa": 168.694, "neighbours": {"Al": {"N": {"number": 2.046, "median_distance_angstrom": 1.894}, "O": {"number": 2.358, "median_distance_angstrom": 1.819}}, "Hf": {"N": {"number": 2.513, "median_distance_angstrom": 2.155}, "O": {"number": 3.462, "median_distance_angstrom": 2.14}}, "N": {"Al": {"number": 1.458, "median_distance_angstrom": 1.894}, "Hf": {"number": 0.641, "median_distance_angstrom": 2.155}, "Si": {"number": 1.399, "median_distance_angstrom": 1.717}}, "O": {"Al": {"number": 1.272, "median_distance_angstrom": 1.819}, "Hf": {"number": 0.668, "median_distance_angstrom": 2.14}, "Si": {"number": 0.832, "median_distance_angstrom": 1.656}}, "Si": {"N": {"number": 2.253, "median_distance_angstrom": 1.717}, "O": {"number": 1.768, "median_distance_angstrom": 1.656}}}, "spectrum": {"note": "Near and below the gap it includes the defect states that so fast a quench leaves.", "photon_energy_ev": [3.4, 3.9, 4.4, 4.9, 5.4, 5.9, 6.4, 6.9, 7.4], "epsilon_2": [0.0, 0.003, 0.02, 0.185, 0.51, 0.958, 1.467, 1.929, 2.301]}, "notes_on_the_results": {"remarks": ["HSE06's highest filled and lowest empty levels at Γ, which may be a defect's, lie 3.85, 4.05, 4.16, 4.42 eV apart in the cells. It puts the six levels on each side of the gap 0.95 eV further apart, on average, than r²SCAN does.", "Tauc's line is fitted to the cells' mean r²SCAN spectrum of independent electrons, raised by that much, where α is 30,000 to 200,000 cm⁻¹. α first reaches 10,000 cm⁻¹ at 4.65 eV and 100,000 cm⁻¹ at 5.80 eV.", "The cells' own indices are 1.914, 1.936, 1.940, 1.932, and those cells' mean density is 4.408 g/cm³."]}, "run_times": ["melt and quench on the learned potential PET-MAD-S 1.6 (with VASP's single points, to correct its pressure), 6 runs (96 to 101 atoms): 4,560 to 11,738 s each on 4 vCPUs (AMD EPYC).", "r²SCAN+rVV10 relaxation in VASP, 6 runs (96 to 101 atoms): 192 to 751 s each on 16 vCPUs (AMD EPYC, Intel Xeon).", "r²SCAN response to a field in VASP, 4 runs (96 to 101 atoms): 756 to 2,636 s each on 16 vCPUs (AMD EPYC).", "r²SCAN+rVV10 force constants in VASP, 4 runs (96 to 101 atoms): 383 to 1,116 s each on 16 vCPUs (AMD EPYC, Intel Xeon).", "r²SCAN+rVV10 elastic constants in VASP, 6 runs (96 to 101 atoms): 791 to 1,776 s each on 16 vCPUs (AMD EPYC, Intel Xeon).", "HSE06 levels in VASP, 4 runs (96 to 101 atoms): 125 to 270 s each on 16 vCPUs (AMD EPYC, Intel Xeon).", "r²SCAN optical spectrum in VASP, 4 runs (96 to 101 atoms): 331 to 463 s each on 16 vCPUs (AMD EPYC, Intel Xeon)."]}